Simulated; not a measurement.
{"formula": "CaFe2O4", "space_group": "Cmcm", "property": "refractive index and optical absorption", "method": {"name": "r²SCAN+U by independent particles, moved to HSE06's gap, without excitons, local fields, phonons or spin–orbit coupling", "program": "dft", "known_error": "We have no test on magnets, and in our tests on 54 other crystals with direct gaps over 1.2 eV, it missed the refractive index measured below the gap by 3% on average."}, "notes": ["In a magnet one shift for all transitions is crude, and those within an ion's own shell, which colour many such crystals, are missing. Its magnetic order, with its orbitals, has less symmetry than the given structure, and so adds to any difference between polarisations. Domains, or warmth, would average that part out.", "The onsets share the error of HSE06's gap. In our tests on 44 magnetic insulators of 3d metals, HSE06 missed the measured gap, mostly an edge of absorption, by 0.7 eV on average, and was usually too wide.", "The remaining notes are on the crystal's structure and ground state.", "In our tests on oxides, the gap in r²SCAN with a U missed measured ones by 0.5 eV on average, and was about as often too wide as too narrow.", "r²SCAN+U can choose the wrong magnetic order, or give one to a crystal that really has none."], "caution": "Some of these results are doubtful; see the notes after them.", "structure": {"cell": {"a": 3.035, "b": 9.882, "c": 10.001}, "sites": [["Ca", "4c", 0, 0.1116, 0.25], ["Fe", "8f", 0, 0.3653, 0.0719], ["O", "4a", 0, 0, 0], ["O", "4c", 0, 0.439, 0.25], ["O", "8f", 0, 0.2678, 0.6075]], "relaxed_in": "r²SCAN+U (U = 2.5 eV on Fe)", "starting_structure": "a calculated one from the Materials Project"}, "values": {"refractive_index_at_long_wavelengths": 2.21, "electronic_permittivity": 4.9, "refractive_index_at_589_nm": 2.32, "refractive_index_at_589_nm_by_polarisation": {"along a": 2.36, "along b": 2.3, "along c": 2.31}, "birefringence_at_long_wavelengths": 0.04, "birefringence_at_589_nm": 0.057, "abbe_number": 14, "onset_of_direct_absorption_at_1_per_μm_eV": 3.31, "onset_above_band_gap_eV": 0.32, "onset_of_direct_absorption_at_10_per_μm_eV": 3.66, "direct_absorption_at_589_nm_per_μm": 0, "efficiency_of_an_ideal_solar_cell_0.5_μm_thick_by_direct_absorption_percent": 1.9}, "ground_state": {"method": "r²SCAN+U", "program": "dft", "energy_above_hull_meV_per_atom": 21, "magnetic_order": "antiferromagnetic"}, "notes_on_the_results": {"notes": ["Every transition is moved up by 0.97 eV, which makes the least direct gap 3.31 eV, as in HSE06. The band gap in HSE06 is 2.99 eV, and without phonons nothing is absorbed between the two.", "The transition across r²SCAN+U's least direct gap is weak: its Kane energy 2|p|²/m is 0.09 eV, as a mean over polarisations (0.28 along a, 0.00 along b and 0.01 along c). That is summed over the 2 transitions within about 0.03 eV of the lowest. The first transition at that point whose mean Kane energy is 1 eV or more lies 2.86 eV higher.", "Some polarisation reaches 1 per μm at 3.31 eV, and at 3.57 eV all of them do, a spread of 0.25 eV. By axis, it is first reached at 3.31 eV along a, 3.34 eV along b and 3.57 eV along c.", "Up to 10 eV, the mean ε₂, smoothed by 0.1 eV, has a peak of 6.8 at 5.1 eV.", "Sunlight (AM1.5G) offers 1.9 mA/cm² above the band gap of 2.99 eV, of which a film 500 nm thick on a mirror, with no reflection at its front, absorbs 0.8 by direct transitions. With only the radiative loss of a perfect absorber with that gap, a film's efficiency would be 1.9%. With so indirect a gap a real film also absorbs with a phonon's help, as silicon does, and could be far more efficient.", "The order of its spins splits polarisations that the given structure makes alike, so the spread of the onsets is unsure, and the birefringence may owe something to that order.", "The remaining notes are on the crystal's structure and ground state.", "The crystal lies 21 meV per atom above another structure of this formula, one from the Materials Project in space group Pnma.", "In its magnetic order, a distortion shifts atoms by up to 0.02 Å, which is averaged out in the structure that is given."]}, "run_times": {"this_property": ["HSE06 single point with band energies (28 atoms, 24 k-points, bands at 6 k-points, spin-polarised): 61 s on 16 vCPUs (AMD EPYC).", "r²SCAN+U single point with independent-particle optics (28 atoms, 126 k-points, 263 bands, k·p interpolation between the k-points, spin-polarised): 2.1 min on 16 vCPUs (AMD EPYC).", "r²SCAN+U single point with independent-particle optics (28 atoms, 126 k-points, 1 k-point for the optics, 98 empty bands, spin-polarised): 68 s on 16 vCPUs (AMD EPYC).", "Together these used 68 vCPU-minutes."]}}